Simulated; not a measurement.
{"formula": "Pd4Pt5Ga4", "space_group": "I4/m", "property": "electric field gradients and quadrupole couplings", "method": {"name": "r²SCAN", "program": "our DFT code", "known_error": "These runs use's own PAW data, which differ from the ground state's."}, "notes": ["The gradients are for atoms at rest. Vzz is the tensor's principal value of largest size. A coupling is the size of eQVzz/h, for the isotope's tabulated quadrupole moment Q (Stone, IAEA, INDC(NDS)-0833, 2021). A site's number counts its element's sites in the structure's order.", "Spin–orbit coupling is left out, which can move the gradients at and beside Pt. In our tests it moved some heavy elements' by next to nothing, and Bi's in Bi₂Se₃ by over half."], "caution": "Some of these results are doubtful; see the notes after them.", "values": {"sites": {"Pd": {"Vzz_1e21_V_per_m2": 1.9, "asymmetry": 0.47, "isotope": "105Pd", "quadrupole_coupling_size_MHz": 30.3, "highest_NQR_line_MHz": 8.73}, "Pt1": {"Vzz_1e21_V_per_m2": -7.54, "asymmetry": 0.0, "Vzz_axis": "along c"}, "Pt2": {"Vzz_1e21_V_per_m2": -7.84, "asymmetry": 0.24, "Vzz_axis": "at right angles to c"}, "Ga": {"Vzz_1e21_V_per_m2": 3.71, "asymmetry": 0.31, "isotope": "69Ga", "quadrupole_coupling_size_MHz": 15.4, "highest_NQR_line_MHz": 7.8}}}, "structure": {"cell": {"a": 9.715, "c": 4.089}, "sites": [["Pd", "8h", 0.1023, 0.3888, 0], ["Pt", "2a", 0, 0, 0], ["Pt", "8h", 0.3184, 0.5957, 0], ["Ga", "8h", 0.1131, 0.759, 0]], "relaxed_in": "r²SCAN", "starting_structure": "a calculated one from the Alexandria database"}, "ground_state": {"method": "r²SCAN", "program": "our DFT code", "energy_above_hull_meV_per_atom": 30, "magnetic_order": "none"}, "notes_on_the_results": {"notes": ["By Löwdin's projections in our DFT code, Pt1's d orbitals hold 9.03 electrons, and dxy + dx²−y² − (dxz + dyz)/2 − dz² is −0.03, with z along the axis of Vzz; Pt2's d orbitals hold 9.06 electrons, and dxy + dx²−y² − (dxz + dyz)/2 − dz² is −0.01, with z along the axis of Vzz. These counts move charge from anions to cations, so they compare only between sites with like neighbours, and to about 0.03 electron. A positive imbalance makes Vzz more positive, but uneven p orbitals, which aren't counted, often outweigh it.", "The gradient at Pd, Pt1 and Pt2 is what is left of large parts that cancel. In our repeats of gradients over 0.3 × 10²¹ V/m² that passed our other checks, our DFT code's and VASP's sizes differed by over a quarter at 3 of 36 sites of Pd.", "At Pd and Ga, a coarser mesh of k-points may change the gradient by up to a quarter, or by 0.04 × 10²¹ V/m² where it is small.", "We haven't compared a gradient at Pt1 and Pt2 with measurement, so the known error doesn't cover it."]}, "run_times": {"this_property": ["Our DFT code, r²SCAN single point with electric field gradients (13 atoms, 1,029 k-points): 95 s on 4 vCPUs (Intel Xeon).", "Our DFT code, r²SCAN single point with electric field gradients on a coarser k-mesh as a check (13 atoms, 648 k-points): 57 s on 4 vCPUs (Intel Xeon).", "Our DFT code, r²SCAN single point (13 atoms, 648 k-points): 15 s on 16 vCPUs (AMD EPYC).", "Together these used 14 vCPU-minutes."]}}